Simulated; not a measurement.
{"formula": "Mn2Fe4Ge2C", "space_group": "Fmmm", "property": "magnetocrystalline anisotropy and orbital moments", "method": {"name": "r²SCAN with spin–orbit coupling, in the projected form, by second variation, summed by tetrahedra", "program": "dft", "known_error": "On 20 ferromagnetic metals in our tests, given their measured structures and orders, it had the measured easy direction for 16 and the anisotropy constant within a factor of two for 10, but another order can reverse its sign. r²SCAN has no unique form for spins that can tilt. On 60 random magnets with small cells, in the DFT code but with smearing, older PAW data and coarser k-meshes, the spin–orbit part in its multicollinear form, which we trust less, differed from the projected form's by a median of 21%, and had the other sign for 6. In the projected form, second variation came within 10% of self-consistent runs for 56 of the 58 of those that had both."}, "notes": ["The remaining notes are on the crystal's structure and ground state.", "r²SCAN puts the magnetic metals Cr, Fe and Co too low in energy beside many of their compounds, so one that has been made can seem unstable, most of all where that element is among its competing phases.", "r²SCAN can give a metal moments that are too large, or that the real one lacks, and can choose the wrong order."], "caution": "Some of these results are doubtful; see the notes after them.", "values": {"anisotropy_constant_MJ_per_m3": 1.77, "anisotropy_energy_meV_per_magnetic_atom": 0.2, "easy_axis": "a", "hard_axis": "c", "direction_is_clear_of_the_k_point_error": true, "orbital_moments_μB": {"spins along a": {"Mn": 0.021, "Fe2": 0.053, "Fe1": 0.058, "C": -0.006}, "spins along b": {"Mn": 0.012, "Fe2": 0.058, "Fe1": 0.042, "C": 0.002}}}, "structure": {"cell": {"a": 6.829, "b": 7.786, "c": 8.187}, "sites": [["Mn", "8i", 0, 0, 0.2389], ["Fe", "8g", 0.2897, 0, 0], ["Fe", "8h", 0, 0.2473, 0], ["Ge", "8f", 0.25, 0.25, 0.25], ["C", "4a", 0, 0, 0]], "relaxed_in": "r²SCAN", "starting_structure": "a calculated one from the Alexandria database"}, "ground_state": {"method": "r²SCAN", "program": "dft", "energy_above_hull_meV_per_atom": 135, "magnetic_order": "antiferromagnetic"}, "notes_on_the_results": {"notes": ["In the calculated order, spins are parallel out to 2.74 Å, and opposed in all of the Fe1–Fe2 pairs at 2.76 Å and in all of the Fe1–Mn pairs at 2.78 Å. An element's sites are numbered as they come in the structure. The real crystal's pattern can be another.", "Spin–orbit coupling is added to the collinear state by second variation. In r²SCAN the spin moments within atomic spheres are Mn ±2.79, Fe2 ±2.37, Fe1 ±2.58, C ±0.09 μB. The magnetic atoms are taken to be those of Mn, Fe2 and Fe1.", "The easiest direction is a. Spins along b cost 0.200 meV per magnetic atom more, and along c, the hardest, 0.271. The barrier between the first two is K = 1.77 MJ/m³, to within about 0.01 from the k-points and how they are summed.", "In meV per magnetic atom, the energy along b less that along a is made of +0.293 from spin–orbit coupling in second variation with smearing, −0.002 from removing the smearing and −0.091 from the dipolar fields between the atoms (without a sample's shape). Half the change in each element's spin–orbit energy is Mn +0.075, Fe +0.189, Ge +0.027, C −0.001. That splits what two elements cause together equally between them, and would add up to the first part if second order were exact.", "Orbital moments are means over a site's atoms, projected on orthogonalised (Löwdin) atomic orbitals, in second variation, and positive where parallel to the atom's spin.", "The dipolar part is summed over the spin density of the run without spin–orbit coupling. It leaves out each atom's field on itself, taking an atom to be all the points that lie nearest to it. With touching spheres as the atoms, it would be −0.086 meV per magnetic atom, in place of −0.091.", "In its projected form, r²SCAN sees the spin density only along the direction that is being tested, so a tilt of the spins away from that direction has no exchange field.", "The finest k-mesh has 1,728 points. The directions' energies are summed on it by tetrahedra, which have no smearing but converge more slowly with the k-mesh. The density, the spin and orbital moments and the elements' shares have a Gaussian smearing of 0.1 eV. The PAW data and the cutoff, of 561 eV, are the defaults of the DFT code.", "The anisotropy is for 0 K, and includes the dipolar energy. We haven't tested the orbital moments against measurements. The anisotropy belongs to the distorted crystal, and can be quite different in space group I4/mmm, with which the relaxation began.", "The remaining notes are on the crystal's structure and ground state.", "The crystal's relaxation began in space group I4/mmm with 9 atoms in the primitive cell, and didn't keep that symmetry.", "Against the structure on which the magnetic orders were first compared, the lowest one's relaxation strains the crystal by up to 7.2% and shifts atoms by up to 0.18 Å."]}, "run_times": {"this_property": ["r²SCAN single point (18 atoms, 216 k-points, spin-polarised): 36 s on 8 vCPUs (Intel Xeon).", "NumPy and SciPy, dipolar sum over the spin density: 7 s on 8 vCPUs (Intel Xeon).", "r²SCAN single point with force-theorem magnetic anisotropy, continued from the converged state (18 atoms, 216 k-points, 1,728-point k-mesh for the non-self-consistent bands, spin-polarised): 8.0 min on 8 vCPUs (Intel Xeon).", "Together these used 69 vCPU-minutes."]}}